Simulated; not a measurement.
{"property": "capture of carriers at a defect's level", "host": "silicon", "formula": "Si", "space_group": "Fd-3m", "defect": "Pt on a site of Si next to an interstitial C", "symbol": "Pt_Si–C_i", "level": "(+1/0)", "method": "Every value is calculated by DFT, and not measured, in our plane-wave PAW DFT code. Each is under its method's name: the screened hybrid HSE06; DD-r²SCAN, which is r²SCAN with a share of 1/ε∞ = 0.089 of unscreened exact exchange; the middle-range hybrid HISS; or plain r²SCAN, whose gap is too narrow. The cell has 216 sites, on r²SCAN's lattice, with a shifted 2×2×2 k-mesh and smooth cutoffs centred on 390 eV (HSE06 and HISS) and 570 eV (DD-r²SCAN and r²SCAN). Each charge's start came from a search of many sites, shapes and spins in r²SCAN and HSE06, on an earlier build. HSE06 relaxed those starts. To find two states that a downhill path joins, one charge's structure is then given the other charge and relaxed. Each method relaxed both states at those spins, and followed each along the line through the minima, with closed shells kept unpolarised. Lower electronic states were searched for at both minima's structures, and not at the other points. The points take a looser SCF tolerance than the default, which moved a test's energy by under 0.2 meV. Where the carrier leaves its orbital on the defect, the difference of the two curves is extended as a straight line. Levels have Kumagai and Oba's correction (Phys. Rev. B 89, 195205), and count from that method's own band edges. Cross-sections follow Alkauskas, Yan and Van de Walle (Phys. Rev. B 90, 075202), on each method's anharmonic curves. All take HSE06's electron–phonon coupling with the bands within 26 meV of the edge, uncorrected for the cell's charge, and a point charge's Sommerfeld factor at HSE06's harmonic mean mass. That analysis is by our own code. There is no spin–orbit coupling, dispersion term, vibrational entropy or narrowing of the gap by vibrations.", "lab_check": {"result": "This kind missed most of the marks that were set before it was compared with measurements. Only its levels passed. The figures are HSE06's, mostly for Si, Ge and GaN, and no gate oxide or silicon nitride was checked.", "levels": "Passed in HSE06 and DD-r²SCAN, and missed in the other two. 55 of 57 were found, and missed by 0.13 eV on average (10% of the gap), and by up to 0.67. DD-r²SCAN's missed by 0.13, HISS's by 0.18 and r²SCAN's by 0.28. Differences within a host missed by 0.14 eV, which is 90% of their mean size, though those over 0.2 eV had the right sign in 93% of pairs. The only three in oxides (Ga₂O₃ and ZnO) were all about 0.4 eV too shallow (34 to 71% of their depth). HSE06's gaps of GaN and AlN are 8% too narrow, and the other hybrids' 5 to 16% too wide. Oxides' gaps may be further off.", "relaxation_energies": "Missed. 20 were too large by 0.17 eV on average (53% of the measured mean), as an offset and not a factor, and the other hybrids' were larger still. In GaN about 0.07 eV of that comes from how the measured ones are defined. Changes within a host were good to 28%, and those over 0.1 eV had the right sign in 96% of pairs. Ten phonon energies were 37% too low, largely as they leave out the ions beyond the cell.", "light": "Missed. All 16 energies were too low, by 0.45 eV on average (17%; DD-r²SCAN's missed by 12% and HISS's by 11%) and by up to 1.3 in ZnO, though changes over 0.2 eV within a host all had the right sign. Ten widths in GaN were within 11% on average, but their order was unreliable.", "cross_sections": "Missed badly. 30 of 44 got a value. The 16 that release under three times their relaxation energy were off by a median factor of 10, and by up to 10⁵. The other 14 were off by a median factor of about 6,000, and by up to 10¹⁰ or more, nearly all too low, as were all 7 at attractive centres.", "barriers": "Missed. The cross-sections' own had a value for only 11, which missed by 0.02 eV on average, or as much as their size. Of the 16 classical barriers on the curves, 8 were under 0.1 eV, and the rest were 0.12 to 2.3 eV. So a high barrier or a small cross-section here doesn't show that the real capture is slow."}, "known_error": "A random sample, of 69 levels of 25 defects, was repeated in HSE06 in a cell about twice as large, at one k-point. In gaps over 2 eV the levels moved by 0.3% of the gap on average, the relaxation energies by 1.5% of their mean and the barriers by 5% of theirs. In narrower gaps those were 1.3%, 7% and 27%, the last mostly in a few cases. Cross-sections typically moved under twofold, but at worst by over 10⁵ (in Ge). By the later, fuller set of those repeats, about one in nine distances between the minima, and one in seven Huang–Rhys factors, moved by 10% or more. Searching 26 crossings in all coordinates changed their barriers by about 20% of their mean, and lowered 5 by over 0.1 eV. In a small cell, VASP's HSE06 repeated 172 sums of the two relaxation energies to 0.3% of their mean in the wider gaps, and to 0.5% in the narrower. In one more it ended in another electronic state, and was 55% higher. A barrier that rests on an extended curve is rough. Searching 61 defects again, with three times the random moves, found a lower state at 7 of their 183 stable charges (4%).", "definitions": "Q is the mass-weighted distance along the straight line from the higher charge's minimum (x = 0) to the lower's (x = 1). A charge's relaxation energy is its energy at the other's structure above its own minimum. Its phonon energy is from the cell's curvature along Q about that minimum, and its Huang–Rhys factor counts the phonons in its relaxation. A barrier on the curves is the least classical energy at which the two states meet, with the carrier at its band's edge. Tunnelling or a crossing off the line can make a real activation energy far lower, and a repulsive centre's field adds to it. Marcus's is (released − λ)²/4λ, for the mean relaxation energy λ, where the two are within twofold. A capture is inverted if it releases more than the final charge's relaxation energy. Light's energies are vertical ones, between the level and that band's edge. They're given where they lie in the gap and both charges keep the carrier on the defect, and don't show that it glows. A width is at half height, for a Gaussian. It takes one vibration along the line for all those in the cell, and so is narrower than they would give wherever soft and stiff ones both take part. A cross-section is for direct capture by many phonons alone, into one final structure, and is the coefficient over √(3kT/m), with the density-of-states mass. It leaves out capture through excited or hydrogen-like states, other vibrations, Auger capture and light, so a real one can be far larger. The carrier is taken to be in its band, though many oxides trap holes by themselves. A host's atom between the sites, with an empty site beside it, has sometimes just swung aside by about 1 Å, with its bonds whole. A small v is a vacancy.", "notes_with_values_in_HSE06_unless_they_name_another_method": ["Some of these results are doubtful; see the notes after them."], "band_gap_eV": {"HSE06": 1.14, "DD-r²SCAN": 1.15, "HISS": 1.42, "r²SCAN": 0.77}, "level_above_valence_band_eV": {"HSE06": 0.41, "DD-r²SCAN": 0.41, "HISS": 0.63, "r²SCAN": 0.2}, "distance_between_the_minima_u½Å": {"HSE06": 1.08, "DD-r²SCAN": 1.0, "HISS": 1.13, "r²SCAN": 0.91}, "longest_move_of_an_atom_Å": {"HSE06": 0.06, "DD-r²SCAN": 0.06, "HISS": 0.07, "r²SCAN": 0.05}, "states": [{"charge": 1, "net_spin_μB": 1, "structure_in_HSE06": "One C lies between the sites, with 3 Si at 1.80 to 1.83 Å. One Pt lies 0.55 Å from a 4-fold site of Si, with 5 Si at 2.40 to 2.69 Å. Those two atoms are 3.61 Å apart. Of the host's other atoms, these have drawn apart: Si–Si from 2.36 to 3.36 Å.", "relaxation_energy_eV": {"HSE06": 0.09, "DD-r²SCAN": 0.08, "HISS": 0.12, "r²SCAN": 0.07}, "phonon_energy_meV": {"HSE06": 25, "DD-r²SCAN": 26, "HISS": 27, "r²SCAN": 26}, "Huang_Rhys_factor": {"HSE06": 3.6, "DD-r²SCAN": 3.2, "HISS": 4.3, "r²SCAN": 2.6}}, {"charge": 0, "net_spin_μB": 0, "structure_in_HSE06": "One C lies between the sites, with 3 Si at 1.75 to 1.81 Å. One Pt lies 0.58 Å from a 4-fold site of Si, with 5 Si at 2.40 to 2.71 Å. Those two atoms are 3.60 Å apart. Of the host's other atoms, these have drawn apart: Si–Si from 2.36 to 3.31 Å.", "relaxation_energy_eV": {"HSE06": 0.09, "DD-r²SCAN": 0.08, "HISS": 0.12, "r²SCAN": 0.07}, "phonon_energy_meV": {"HSE06": 26, "DD-r²SCAN": 27, "HISS": 28, "r²SCAN": 26}, "Huang_Rhys_factor": {"HSE06": 3.4, "DD-r²SCAN": 3.1, "HISS": 4.1, "r²SCAN": 2.5}}], "electron_capture": {"reaction": "Pt_Si–C_i(+1) + e⁻ → Pt_Si–C_i(0)", "centre": "attractive", "energy_released_eV": {"HSE06": 0.73, "DD-r²SCAN": 0.74, "HISS": 0.79, "r²SCAN": 0.57}, "barrier_rests_on_an_extended_curve_in": "HSE06, DD-r²SCAN and HISS", "barrier_on_the_curves_eV": {"HSE06": "1.1 to 2.2, by where the extension begins", "DD-r²SCAN": "1.2 to over 2.5, by where the extension begins", "HISS": 1.17, "r²SCAN": "not found, as the level stops moving"}, "Marcus's_barrier_eV": {"HSE06": 1.16, "DD-r²SCAN": 1.29, "HISS": 0.97, "r²SCAN": 0.96}, "emitted_light_eV": {"HSE06": 0.64, "DD-r²SCAN": 0.65, "HISS": 0.68, "r²SCAN": 0.51}, "its_width_at_0_K_eV": {"HSE06": 0.11, "DD-r²SCAN": 0.11, "HISS": 0.13, "r²SCAN": 0.09}, "absorbed_light_that_frees_the_carrier_eV": {"HSE06": 0.82, "DD-r²SCAN": 0.82, "HISS": 0.91, "r²SCAN": 0.64}, "doubts_on_the_cross_section": "An attractive centre often captures much faster through its hydrogen-like states.", "direct_multiphonon_cross_section_at_300_K_cm²": {"HISS": "under 1e-24"}, "in_HSE06": {"coupling_eV_per_u½Å": 0.012, "coupling_taken_at": "Pt_Si–C_i(0)", "Sommerfeld_factor_at_300_K": 7.4}}, "hole_capture": {"reaction": "Pt_Si–C_i(0) + h⁺ → Pt_Si–C_i(+1)", "centre": "neutral", "energy_released_eV": {"HSE06": 0.41, "DD-r²SCAN": 0.41, "HISS": 0.63, "r²SCAN": 0.2}, "barrier_on_the_curves_eV": {"HSE06": 0.31, "DD-r²SCAN": 0.35, "HISS": 0.6, "r²SCAN": 0.07}, "Marcus's_barrier_eV": {"HSE06": 0.3, "DD-r²SCAN": 0.33, "HISS": 0.56, "r²SCAN": 0.07}, "emitted_light_eV": {"HSE06": 0.32, "DD-r²SCAN": 0.33, "HISS": 0.51, "r²SCAN": 0.14}, "its_width_at_0_K_eV": {"HSE06": 0.11, "DD-r²SCAN": 0.11, "HISS": 0.14, "r²SCAN": 0.1}, "absorbed_light_that_frees_the_carrier_eV": {"HSE06": 0.5, "DD-r²SCAN": 0.49, "HISS": 0.75, "r²SCAN": 0.27}, "doubts_on_the_cross_section": "In HSE06 the capture releases over three times its relaxation energy, where one vibration gives far too little, and other routes usually take over.", "direct_multiphonon_cross_section_at_300_K_cm²": {"HSE06": 1.7e-19, "DD-r²SCAN": 9.6e-20, "HISS": 8e-22, "r²SCAN": 1.7e-17}, "its_range_among_the_hybrids_in_decades": 2.3, "in_HSE06": {"coupling_eV_per_u½Å": 0.0036, "coupling_taken_at": "Pt_Si–C_i(0)", "Sommerfeld_factor_at_300_K": 1.0, "coefficient_at_300_K_cm³_per_s": 2.6e-12, "cross_section_cm²": {"150 K": 2.2e-20, "450 K": 7.1e-19}, "its_activation_energy_near_300_K_eV": 0.09}}, "agreement_between_methods": {"the_level_lies": {"in the gap's lower half": "HSE06, DD-r²SCAN, HISS and r²SCAN"}, "the_electron's_capture_is": {"inverted": "HSE06, DD-r²SCAN, HISS and r²SCAN"}, "the_hole's_capture_is": {"inverted": "HSE06, DD-r²SCAN, HISS and r²SCAN"}, "range_of_λ_among_the_hybrids_as_percent_of_its_mean": 36}, "atoms_in_HSE06": {"orbital_that_takes_the_carrier": "By Löwdin's projections at x = 0.5 and one k-point, which can make like atoms differ, it has 43% on C1 (mostly p), and 6% on the half of the atoms that is furthest from the defect.", "bonds_and_near_distances_that_change_most_Å_from_+1_to_0": ["Si1–C1 1.805 → 1.753", "Si3–Si1 2.438 → 2.388", "Si2–C1 1.811 → 1.784", "Si3–Pt1 2.691 → 2.712", "Si3–C1 1.834 → 1.814", "Si7–Si8 2.372 → 2.384"], "columns": "atom | place at x = 0, in Å from the defect's middle | move to x = 1, in Å | moments at x = 0 and 1, in μB", "nearest_atoms": ["Pt1 | -1.23 -1.23 -0.47 | 0.01 0.01 0.04 | 0.01 0.00", "C1 | 1.23 1.23 0.47 | 0.01 0.01 0.02 | 0.43 0.00", "Si1 | 0.06 0.06 1.17 | 0.04 0.04 -0.02 | 0.05 0.00", "Si2 | 2.47 2.47 0.95 | -0.01 -0.01 0.00 | 0.05 0.00", "Si3 | 0.61 0.61 -1.14 | 0.03 0.03 0.03 | 0.05 0.00", "Si4 | -2.88 -0.28 -1.93 | 0.02 0.02 0.04 | 0.01 0.00", "Si5 | -0.28 -2.88 -1.93 | 0.02 0.02 0.04 | 0.01 0.00", "Si6 | -2.81 -2.81 0.56 | 0.01 0.01 0.01 | 0.00 0.00", "Si7 | -1.70 1.19 2.23 | -0.01 -0.03 -0.03 | 0.02 0.00", "Si8 | -0.25 2.52 3.55 | 0.00 -0.01 -0.03 | 0.00 0.00"]}, "curves_in_HSE06": {"columns": "x | Q in u½Å | the cell's energy in eV above its own minimum, of Pt_Si–C_i(+1) | of Pt_Si–C_i(0). Brackets mark a point that the curve leaves out, as one charge's electrons are changing their state there or before it, and a dash one that wasn't obtained.", "points": ["-5.90 | -6.35 | (2.310) | –", "-4.23 | -4.55 | 1.383 | –", "-2.70 | -2.91 | 0.586 | (0.825)", "-1.27 | -1.36 | 0.134 | (0.421)", "0.00 | 0.00 | 0.000 | 0.087", "0.25 | 0.27 | 0.005 | 0.050", "0.50 | 0.54 | 0.022 | 0.022", "0.75 | 0.81 | 0.050 | 0.006", "1.00 | 1.08 | 0.089 | 0.000", "2.25 | 2.43 | 0.467 | 0.150", "3.48 | 3.75 | 1.156 | 0.620", "4.66 | 5.02 | (2.059) | 1.422", "5.84 | 6.29 | – | 2.626"]}, "host_crystal": {"primitive_cell_Å": ["0.0000 2.7221 -2.7221", "-2.7221 -2.7221 0.0000", "0.0000 2.7221 2.7221"], "supercell_matrix": [[-3, -6, -3], [-3, 0, 3], [-3, 0, -3]], "nearest_image_Å": 16.3, "means_over_directions_in_HSE06": {"optical_permittivity": 11.22, "static_permittivity": 11.2}, "masses_of_one_band_and_valley_in_HSE06": {"electron": {"density_of_states": 0.32, "harmonic_mean": 0.26}, "hole": {"density_of_states": 0.57, "harmonic_mean": 0.22}}}, "notes_on_the_results": {"notes_with_values_in_HSE06_unless_they_name_another_method": ["This Pt_Si–C_i(0) lies 0.19 eV above the lowest that was found at that charge, and so is metastable. The level between the two charges' lowest states is at 0.22 eV from the valence band's edge.", "The search for starts, in HSE06 or r²SCAN, met a state a little under its own lowest Pt_Si–C_i(0), at this charge or another, in which the host had rearranged further or another defect had formed. That state wasn't taken as a start.", "At the other charge's structure Pt_Si–C_i(0) has a lower electronic state than the one whose values are given: by 0.08 eV in HSE06 (net spin 0 μB), 0.11 eV in DD-r²SCAN (net spin 0 μB), 0.18 eV in HISS (net spin 0 μB) and 0.06 eV in r²SCAN (net spin 2 μB).", "In HSE06 and DD-r²SCAN the range of the electron's barrier includes an extension from a point at which two orbitals seem to mix, which tends to be too high.", "In r²SCAN the level stops moving along the line before it reaches the conduction band. An excited state, which an extended curve may follow, or other motions could still take it there, so this doesn't show that electrons are captured slowly."]}, "run_times": ["HSE06 relaxation and search for lower electronic states in our DFT code, 4 runs (217 atoms): 42 to 76 s each on one H100.", "HSE06 in our DFT code: both charges' relaxations, the points of both curves, and the searches for lower electronic states (217 atoms): 526 s on one H100.", "HSE06 relaxation of the perfect supercell, and band edges in the primitive cell, in our DFT code (216 atoms): 16 s on one H200.", "HSE06 electron–phonon couplings with the band edges in our DFT code (217 atoms): 132 s on one H100.", "DD-r²SCAN in our DFT code: both charges' relaxations, the points of both curves, and the searches for lower electronic states (217 atoms): 1,519 s on one H100.", "DD-r²SCAN relaxation of the perfect supercell, and band edges in the primitive cell, in our DFT code (216 atoms): 26 s on one H200.", "HISS in our DFT code: both charges' relaxations, the points of both curves, and the searches for lower electronic states (217 atoms): 606 s on one H100.", "HISS relaxation of the perfect supercell, and band edges in the primitive cell, in our DFT code (216 atoms): 29 s on one H200.", "r²SCAN in our DFT code: both charges' relaxations, the points of both curves, and the searches for lower electronic states (217 atoms): 6,939 s on 32 vCPUs (AMD EPYC 9755).", "r²SCAN relaxation of the perfect supercell, and band edges in the primitive cell, in our DFT code (216 atoms): 57 s on 32 vCPUs (AMD EPYC)."]}